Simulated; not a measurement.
{"formula": "LiAcBe2H8", "space_group": "P-3", "property": "relaxed structure and formation energy", "method": {"name": "r²SCAN", "program": "dft", "known_error": "On compounds other than oxides and halides in our tests, it missed measured formation enthalpies by 0.06 eV per atom and volumes by 1.6% on average."}, "notes": ["A learned potential took the relaxation's first steps, and DFT finished it. No distortion of lower symmetry was looked for, except any that an order of spins or orbitals brings, so the crystal may be unstable against one.", "The values with spin–orbit coupling rest on a further run, with no atom moved. All the others leave it out.", "The hull is built from a list of measured and predicted phases of these elements, in the same method. Most of those were relaxed by a learned potential and then loosely by DFT, which in a few left the potential's cell as it was.", "The formation energy leaves out zero-point energy, which matters with so much hydrogen.", "A label such as H1 counts that element's sites, in the structure's order.", "The formation energy is relative to bcc Li, fcc Ac, hcp Be and H₂ molecules.", "Our list of phases has no other structure of this formula, so none was compared.", "Actinium has no stable isotope, so this crystal is radioactive.", "The gap in r²SCAN is typically 20 to 30% too narrow, by our tests."], "values": {"formation_energy_eV_per_atom": -0.383, "energy_above_hull_meV_per_atom": 13, "cohesive_energy_eV_per_atom": 3.0, "band_gap_eV": 4.17, "gap_is_direct": false, "least_direct_gap_eV": 4.23, "density_g_per_cm3": 3.44, "volume_Å3_per_atom": 10.45, "magnetic_order": "none", "formation_energy_with_spin_orbit_eV_per_atom": -0.382, "band_gap_with_spin_orbit_eV": 4.09, "least_direct_gap_with_spin_orbit_eV": 4.1, "dimensions_of_bonding": 3, "is_polar": false, "nearest_neighbours_Å": {"Be–H": 1.41, "Li–H": 1.96, "Ac–H": 2.5}, "neighbours": {"Li": "6 H at 1.96 Å [LiH₆ octahedron, angles 78 to 102°]", "Ac": "12 H (6 at 2.50 and 6 at 2.67 Å) [distorted AcH₁₂ cuboctahedron]", "Be": "4 H (3 at 1.41 and 1 at 1.51 Å) [BeH₄ tetrahedron, angles 102 to 116°]", "H1": "1 Be at 1.51 Å and 3 Ac at 2.67 Å", "H2": "1 Be at 1.41 Å, 1 Li at 1.96 Å and 1 Ac at 2.50 Å"}, "shortest_distances_of_other_pairs_Å": {"Li–Be": 3.13, "Ac–Be": 3.19, "Li–Ac": 3.41}, "lowest_mixture_of_other_formulas": [{"formula": "AcBeH5", "space_group": "R-3c", "share_of_atoms": 0.583, "formation_energy_eV_per_atom": -0.481, "structure_is_by_analogy": true}, {"formula": "Li2BeH4", "space_group": "P2_1/c", "share_of_atoms": 0.292, "formation_energy_eV_per_atom": -0.357, "structure_is_from": "the Materials Project"}, {"formula": "BeH2", "space_group": "Ibam", "share_of_atoms": 0.125, "formation_energy_eV_per_atom": -0.09, "structure_is_from": "the Materials Project"}], "energy_above_that_mixture_meV_per_atom": 13}, "structure": {"cell": {"a": 4.604, "c": 6.828}, "sites": [["Li", "1a", 0, 0, 0], ["Ac", "1b", 0, 0, 0.5], ["Be", "2d", "1/3", "2/3", 0.2409], ["H", "2d", "1/3", "2/3", 0.4626], ["H", "6g", 0.0717, 0.3385, 0.1981]], "relaxed_in": "r²SCAN", "before_relaxation": {"source": "a calculated one from the Alexandria database", "space_group": "P-3", "cell": {"a": 4.567, "c": 6.818}, "sites": [["Li", "1a", 0, 0, 0], ["Ac", "1b", 0, 0, 0.5], ["Be", "2d", "1/3", "2/3", 0.2413], ["H", "2d", "1/3", "2/3", 0.4632], ["H", "6g", 0.0643, 0.3376, 0.1977]]}}, "notes_on_the_results": {"notes": ["Through its 6 H, Li shares faces with 2 Ac, and corners with 6 Be. Through its 12 H, Ac shares faces with 2 Li, and edges with 6 Ac and 6 Be. Through its 4 H, Be shares edges with 3 Ac, and corners with 3 Li.", "The relaxed crystal is itself among the listed phases, one from Alexandria.", "No moments survive from a start with parallel spins.", "The band gap is indirect, from a point near k = (0.16, 0.11, 0.44) to A. The least direct gap lies at A. Here k is in the reciprocal axes of the conventional cell."]}, "run_times": {"relaxation_and_ground_state": ["The learned potential PET-MAD, first guess at the structure, which DFT may not use (12 atoms): 15 s on 4 vCPUs (AMD EPYC).", "r²SCAN single point, 3 runs (12 atoms): from 4 s (48 k-points) to 11 s (81 k-points, spin-polarised) on 4 vCPUs (Intel Xeon), summing to 25 s.", "r²SCAN relaxation (12 atoms, 81 k-points, 9 steps): 24 s on 4 vCPUs (Intel Xeon).", "r²SCAN single point with band energies, 2 runs (12 atoms, 81 k-points): 4 s (bands at 23 k-points) and 9 s (bands at 99 k-points) on 4 vCPUs (Intel Xeon).", "r²SCAN+SOC single point with band energies (12 atoms, 48 k-points, bands at 10 k-points): 14 s on 4 vCPUs (Intel Xeon).", "Together these used 6.1 vCPU-minutes."]}}